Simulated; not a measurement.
{"formula": "MnFeGe", "space_group": "P6_3/mmc", "property": "electric field gradients and quadrupole couplings", "method": {"name": "r²SCAN", "program": "dft", "known_error": "In our tests on 74 crystals, none a known magnet or with a U, 83 quadrupole couplings lay typically 10% from the measured ones, but small ones can be far off, and in four salts with nearly degenerate d orbitals Fe's Mössbauer splittings were mostly 1.6 to 3 times too large."}, "notes": ["The gradients are for atoms at rest. Vzz is the tensor's principal value of largest size. A coupling is the size of eQVzz/h, for the isotope's tabulated quadrupole moment Q (Stone, IAEA, INDC(NDS)-0833, 2021).", "The gradients are those of the magnetic state, whose order, uneven filling of the orbitals or slight distortion can give a site a gradient or an asymmetry that the structure's symmetry forbids. Where it makes a site's atoms differ, the largest is given. An NQR line leaves out the hyperfine field of that order, which would split it.", "The remaining notes are on the crystal's structure and ground state.", "A crystal with this formula and space group has been made, but this one began from another, predicted structure, and needn't have the same arrangement of atoms.", "r²SCAN puts the magnetic metals Cr, Fe and Co too low in energy beside many of their compounds, so one that has been made can seem unstable, most of all where that element is among its competing phases.", "r²SCAN can give a metal moments that are too large, or that the real one lacks, and can choose the wrong order.", "r²SCAN's large moments on Mn made several metals' volumes over 5% too large in our tests."], "caution": "Some of these results are doubtful; see the notes after them.", "values": {"sites": {"Mn": {"Vzz_1e21_V_per_m2": 2.23, "asymmetry": 0.0, "Vzz_axis": "along c (towards a neighbouring Ge)", "isotope": "55Mn", "quadrupole_coupling_size_MHz": 17.8, "highest_NQR_line_MHz": 5.34}, "Fe": {"Vzz_1e21_V_per_m2": -3.96, "asymmetry": 0.0}, "Ge": {"Vzz_1e21_V_per_m2": 2.27, "asymmetry": 0.0, "isotope": "73Ge", "quadrupole_coupling_size_MHz": 10.8, "highest_NQR_line_MHz": 1.79}}}, "structure": {"cell": {"a": 4.238, "c": 5.076}, "sites": [["Mn", "2c", "1/3", "2/3", 0.25], ["Fe", "2a", 0, 0, 0], ["Ge", "2d", "1/3", "2/3", 0.75]], "relaxed_in": "r²SCAN", "starting_structure": "a calculated one from the Open Quantum Materials Database"}, "ground_state": {"method": "r²SCAN", "program": "dft", "energy_above_hull_meV_per_atom": 84, "magnetic_order": "ferromagnetic"}, "notes_on_the_results": {"notes": ["By Löwdin's projections, Mn's d orbitals hold 5.81 electrons, and dxy + dx²−y² − (dxz + dyz)/2 − dz² is +0.03, with z along the axis of Vzz. These counts move charge from anions to cations, so they compare only between sites with like neighbours, and to about 0.03 electron. A positive imbalance makes Vzz more positive, but uneven p orbitals, which aren't counted, often outweigh it.", "At Fe and Ge, a coarser mesh of k-points may change the gradient by up to a quarter, or by 0.04 × 10²¹ V/m² where it is small.", "The remaining notes are on the crystal's structure and ground state.", "The crystal lies 84 meV per atom above another structure of this formula, one built by analogy with a form of MnNiGe, in space group Pnma."]}, "run_times": {"this_property": ["r²SCAN single point with electric field gradients (6 atoms, 5,776 k-points, spin-polarised): 73 s on 16 vCPUs (Intel Xeon).", "r²SCAN single point with electric field gradients (6 atoms, 2,925 k-points, spin-polarised): 88 s on 4 vCPUs (Intel Xeon).", "r²SCAN single point (6 atoms, 1,440 k-points, spin-polarised): 58 s on 4 vCPUs (Intel Xeon).", "Together these used 29 vCPU-minutes."]}}